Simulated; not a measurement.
{"formula": "Bi2Si2O7", "space_group": "C2/m", "property": "elastic stiffness", "method": {"name": "r²SCAN, from the stresses under strains of about 1% with the atoms relaxed, at 0 K", "program": "dft", "known_error": "In our tests of r²SCAN on semiconductors and insulators without moments, the bulk modulus was typically 6% from the measured one (167 crystals), and the shear modulus 4%, mostly too high (57)."}, "notes": ["The constants are the independent ones, in Voigt's notation, with x along a and y in the plane of a and b.", "The values leave out spin–orbit coupling.", "The remaining notes are on the crystal's structure and ground state.", "With spin–orbit coupling a gap in r²SCAN is usually too narrow, so it needn't be nearer the real one than the gap without."], "structure": {"cell": {"a": 7.093, "b": 9.271, "c": 4.714, "beta": 99.98}, "sites": [["Bi", "4g", 0, 0.306, 0], ["Si", "4i", 0.2185, 0, 0.4285], ["O", "2c", 0, 0, 0.5], ["O", "4i", 0.3692, 0, 0.7355], ["O", "8j", 0.2503, 0.1455, 0.251]], "relaxed_in": "r²SCAN", "starting_structure": "a calculated one, made by putting other elements into a structure from the Materials Project or the Crystallography Open Database and relaxing it with the learned potential PET-OMat"}, "values": {"bulk_modulus_GPa": null, "shear_modulus_GPa": null, "young_modulus_GPa": null, "poisson_ratio": null, "elastically_stable": false, "elastic_constants_GPa": {"C11": 293, "C12": 68.8, "C13": 104, "C22": 114, "C23": 90.5, "C33": 163, "C44": 52.1, "C55": 74.3, "C66": -17.6, "C15": -19.1, "C25": 32.6, "C35": 10.5, "C46": 42.5}, "density_g_per_cm3": 6.38}, "ground_state": {"method": "r²SCAN", "program": "dft", "energy_above_hull_meV_per_atom": 53, "magnetic_order": "none"}, "notes_on_the_results": {"notes": ["The crystal is mechanically unstable, and has no moduli: a strain in the proportions ε₄ = −0.5, ε₆ = 1 lowers its energy.", "The remaining notes are on the crystal's structure and ground state.", "Without spin–orbit coupling, a wide gap in r²SCAN of an oxide of Bi is typically within about 10% of the measured edge of absorption."]}, "run_times": {"this_property": ["r²SCAN relaxation in a fixed cell for the elastic constants, 9 runs (11 atoms, 120 k-points): from 9 s (5 steps) to 17 s (7 steps) on 16 vCPUs (AMD EPYC), summing to 1.7 min."]}}